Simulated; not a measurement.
{"formula": "Hf2PdZn", "space_group": "P4/mmm", "property": "Bader charges", "method": {"name": "r²SCAN, with Bader's analysis of the density", "program": "our DFT code", "known_error": "In our tests on over 100 crystals, our DFT code's and VASP's mean charges of an element differed by 0.01 e in the median, and by about 0.3 e at most, in perchlorates, where our DFT code's match a calculation with all the electrons."}, "notes": ["A Bader charge is not an oxidation state: in a salt it's usually smaller, and in an alloy it also counts how the atoms share the space.", "Our own script averages the atoms' charges, and gives any maximum of the density on a bond between two like atoms of a non-metal or metalloid to those atoms.", "Electrons between the atoms, as in an electride, count as an atom's unless the density has a maximum there.", "The values leave out spin–orbit coupling."], "structure": {"cell": {"a": 3.351, "c": 6.366}, "sites": [["Hf", "2g", 0, 0, 0.2513], ["Pd", "1c", 0.5, 0.5, 0], ["Zn", "1d", 0.5, 0.5, 0.5]], "relaxed_in": "r²SCAN", "starting_structure": "a calculated one from the Alexandria database"}, "values": {"mean_charges_e": {"Hf": 1.33, "Pd": -1.61, "Zn": -1.04}, "mean_basin_volumes_Å3": {"Hf": 15.4, "Pd": 22.1, "Zn": 18.6}}, "ground_state": {"method": "r²SCAN", "program": "our DFT code", "energy_above_hull_meV_per_atom": 72, "magnetic_order": "none"}, "run_times": {"this_property": ["Our DFT code, r²SCAN single point with Bader charges (4 atoms, 2,800 k-points): 29 s on 4 vCPUs (AMD EPYC)."]}}